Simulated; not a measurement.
{"formula": "AgInSn3", "space_group": "C2/m", "property": "plasma frequency and Fermi velocity", "method": {"name": "r²SCAN", "program": "The DFT code and BoltzTraP2 26.3.1", "known_error": "In our tests on 28 metals, its plasma frequencies missed the measured ones by 13% in the median and were mostly too high, most of all in the magnets Fe and FeSn, at 1.7 and 2.6 times the measured."}, "notes": ["BoltzTraP2 interpolated the bands from 12618 irreducible k-points. The sums over the Fermi surface are at 300 K, without spin–orbit coupling. The plasma frequency is Drude's, unscreened. All electrons are taken to have one mean free path λ, which isn't calculated. Correlations that make electrons heavier are left out.", "The remaining notes are on the crystal's structure and ground state.", "r²SCAN puts grey tin, the reference for Sn, about 0.1 eV per atom too far below white tin, the metal (against the real difference in Mehl et al., arXiv:2010.07168). So a metal's formation energy can be about 0.1 eV too high for each Sn atom, as our fit to measured intermetallics also finds, with a wide scatter. That changes its energy above the hull only where elemental Sn is a competing phase."], "structure": {"cell": {"a": 10.279, "b": 8.694, "c": 6.406, "beta": 113.56}, "sites": [["Ag", "4i", 0.2497, 0, 0.0044], ["In", "4i", 0.0642, 0, 0.2617], ["Sn", "4i", 0.4341, 0, 0.7384], ["Sn", "8j", 0.1638, 0.2488, 0.6571]], "relaxed_in": "r²SCAN", "starting_structure": "a calculated one from the Alexandria database"}, "values": {"plasma_frequency_eV": 5.94, "rms_fermi_velocity_1e5_m_per_s": 9.11, "resistivity_times_mean_free_path_1e-16_ohm_m2": 13.4, "lowest_plasma_frequency_eV": 5.51, "highest_plasma_frequency_eV": 6.58, "resistivity_times_mean_free_path_along_best_axis_1e-16_ohm_m2": 11.5, "resistivity_times_mean_free_path_along_worst_axis_1e-16_ohm_m2": 14.9}, "ground_state": {"method": "r²SCAN", "program": "dft", "energy_above_hull_meV_per_atom": 169, "magnetic_order": "none"}, "notes_on_the_results": {"notes": ["The plasma frequency is 6.58 eV at 6° from a, 5.68 along b and 5.51 at 6° from the normal to the ab plane, with a root mean square of 5.94. On their own k-mesh, these sums have 0.43 states per eV and atom at the Fermi level.", "The resistivity times λ is 11.5 × 10⁻¹⁶ Ω m² at 7° from a, 14.5 along b and 14.9 at 7° from the normal to the ab plane, with a harmonic mean of 13.4."]}, "run_times": {"this_property": ["r²SCAN single point with band energies, 20 runs (10 atoms, 175 k-points): from 10 s (bands at 89 k-points) to 68 s (bands at 1,577 k-points) on 16 vCPUs (AMD EPYC), summing to 13 min.", "BoltzTraP2, band interpolation and Boltzmann transport, 4 runs (10 atoms, 7 bands): from 8 s (89 irreducible k-points) to 18 s (1,586 irreducible k-points) on 4 vCPUs (Intel Xeon), summing to 47 s.", "BoltzTraP2, band interpolation and Boltzmann transport, 2 runs (10 atoms, 7 bands): 54 s (4,503 irreducible k-points) and 15 min (12,618 irreducible k-points) on 32 vCPUs.", "Together these used 12 vCPU-hours."]}}